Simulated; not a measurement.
{"formula": "Ba4RhSn", "space_group": "C2/c", "property": "relaxed structure and formation energy", "method": {"name": "r²SCAN", "program": "dft", "known_error": "On alloys and other crystals with few anions or none in our tests, it missed measured formation enthalpies by 0.05 eV per atom and volumes by 1.5% on average. Its competing phases and elements may have used any of our builds. Put on one zero, their energies agreed within 0.13 meV per atom in nine of ten, but about one magnetic run in fifty ended in another state."}, "notes": ["DFT took every step of the relaxation. No distortion of lower symmetry was looked for, except any that an order of spins or orbitals brings, so the crystal may be unstable against one.", "The values with spin–orbit coupling rest on a further run, with no atom moved and the spins started along c. All the others leave it out.", "The hull is built from a list of measured and predicted phases of these elements, in the same method. Most of those were relaxed by a learned potential and then loosely by DFT, which in a few left the potential's cell as it was.", "In our tests the cohesive energies of 22 transition metals missed by 0.4 eV per atom on average, and a compound carries its elements' errors in proportion.", "The states at the Fermi level are averaged over about 0.1 eV.", "A label such as Ba1 counts that element's sites, in the structure's order.", "The formation energy is relative to bcc Ba, fcc Rh and grey Sn.", "Our list of phases has no other structure of this formula, so none was compared.", "r²SCAN puts grey tin, the reference for Sn, about 0.1 eV per atom too far below white tin, the metal (against the real difference in Mehl et al., arXiv:2010.07168). So a metal's formation energy can be about 0.1 eV too high for each Sn atom, as our fit to measured intermetallics also finds, with a wide scatter. That changes its energy above the hull only where elemental Sn is a competing phase."], "caution": "Some of these results are doubtful; see the notes after them.", "values": {"formation_energy_eV_per_atom": -0.436, "energy_above_hull_meV_per_atom": 61, "cohesive_energy_eV_per_atom": 3.24, "band_gap_eV": 0.0, "states_at_fermi_level_per_eV_per_atom": 0.37, "unenhanced_sommerfeld_coefficient_mJ_per_K2_per_mol_of_atoms": 0.88, "density_g_per_cm3": 5.29, "volume_Å3_per_atom": 40.33, "magnetic_order": "ferromagnetic", "kind_of_order_is_decided_in_this_method": false, "net_moment_μB_per_formula_unit": 0.88, "formation_energy_with_spin_orbit_eV_per_atom": -0.436, "band_gap_with_spin_orbit_eV": 0.0, "states_at_fermi_level_with_spin_orbit_per_eV_per_atom": 0.38, "dimensions_of_bonding": 3, "is_polar": false, "nearest_neighbours_Å": {"Ba–Rh": 3.2, "Ba–Sn": 3.57}, "neighbours": {"Ba1": "2 Rh at 3.20 and 3.27 Å, 2 Sn at 3.57 and 3.64 Å and 8 Ba at 3.82 to 4.29 Å", "Ba2": "2 Rh at 3.27 and 3.35 Å, 2 Sn at 3.59 and 3.69 Å and 8 Ba at 3.82 to 4.27 Å", "Rh": "8 Ba (2 at 3.20, 4 at 3.27 and 2 at 3.35 Å) and 2 Rh at 3.62 Å", "Sn": "8 Ba at 3.57 to 3.69 Å"}, "lowest_mixture_of_other_formulas": [{"formula": "Ba2Sn", "space_group": "Pnma", "share_of_atoms": 0.5, "formation_energy_eV_per_atom": -0.769, "structure_is_from": "the Materials Project"}, {"formula": "Ba3Rh", "space_group": "C2/m", "share_of_atoms": 0.333, "formation_energy_eV_per_atom": -0.224, "structure_is_by_analogy": true}, {"formula": "BaRh", "space_group": "R-3m", "share_of_atoms": 0.167, "formation_energy_eV_per_atom": -0.223, "structure_is_from": "Alexandria"}], "energy_above_that_mixture_meV_per_atom": 61}, "structure": {"cell": {"a": 10.266, "b": 14.934, "c": 7.231, "beta": 119.18}, "sites": [["Ba", "8f", 0.1131, 0.166, 0.0756], ["Ba", "8f", 0.212, 0.4326, 0.3135], ["Rh", "4e", 0, 0.998, 0.25], ["Sn", "4e", 0, 0.6328, 0.25]], "relaxed_in": "r²SCAN", "before_relaxation": {"source": "a calculated one from the Alexandria database", "space_group": "C2/c", "cell": {"a": 10.281, "b": 15.141, "c": 7.146, "beta": 117.39}, "sites": [["Ba", "8f", 0.1143, 0.1667, 0.0718], ["Ba", "8f", 0.2103, 0.4324, 0.3166], ["Rh", "4e", 0, 0.9985, 0.25], ["Sn", "4e", 0, 0.6317, 0.25]]}}, "notes_on_the_results": {"notes": ["Started from a learned potential's guess instead, DFT relaxes the crystal into another form, which isn't clearly lower.", "The magnetic order is undecided, since a rougher run with opposed spins, which are slight within the atomic spheres, ended near or below parallel spins and wasn't followed up. DFT often gives a metal weak moments that the real one lacks, so this one's may not be real."]}, "run_times": {"relaxation_and_ground_state": ["The learned potential PET-MAD, first guess at the structure, which DFT may not use (12 atoms): 14 s on 4 vCPUs (AMD EPYC).", "r²SCAN single point, 4 runs (12 atoms): from 23 s (96 k-points, light settings) to 26 s (24 k-points, spin-polarised) on 4 vCPUs (AMD EPYC), summing to 99 s.", "r²SCAN single point, 15 runs (12 atoms, 96 k-points, spin-polarised, light settings): 15 to 41 s each on 16 vCPUs (AMD EPYC), summing to 6.4 min.", "r²SCAN relaxation, 10 runs (12 atoms): from 17 s (36 k-points, spin-polarised, 4 steps) to 2.2 min (200 k-points, spin-polarised, 7 steps) on 16 vCPUs (AMD EPYC), summing to 8.7 min.", "r²SCAN single point with band energies (12 atoms, 192 k-points, bands at 158 k-points, spin-polarised): 76 s on 16 vCPUs (AMD EPYC).", "r²SCAN single point with density of states (12 atoms, 45 k-points, 360-point k-mesh for the density of states, spin-polarised): 39 s on 16 vCPUs (AMD EPYC).", "r²SCAN+SOC single point with density of states (12 atoms, 45 k-points, 360-point k-mesh for the density of states): 2.2 min on 16 vCPUs (AMD EPYC).", "Together these used 5.2 vCPU-hours."]}}